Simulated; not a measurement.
{"formula": "La2PtS", "space_group": "R-3m", "property": "optical response and colour of a metal", "method": {"name": "r²SCAN+rVV10", "program": "dft", "known_error": "In our tests on 21 metals, its reflectance near 633 nm missed the measured one by 4 percentage points in the median, but by 19 to 28 in copper, TiN and AuAl₂, and in an earlier test by 38 in VN."}, "notes": ["The spectrum is that of independent particles, without local fields or spin–orbit coupling. The free electrons' damping isn't calculated, but taken as 0.1 eV. The transitions between bands are smeared by 0.1 eV, and their lifetimes, which would smooth peaks and dips, are left out.", "A reflectance is a flat surface's at normal incidence, and the colour is that of its mirror reflection in daylight. They and ε are means over polarisations. The film is free-standing and has that mean ε, and the sunlight is AM1.5G. The sphere is far smaller than the wavelength, and a value for a range is a mean over photon energy. The dip is the lowest clear local minimum from 390 to 750 nm, and its place is only rough.", "r²SCAN+rVV10 misplaces the f levels of La, so the transitions from or to them are unreliable.", "The lowest plasmon is taken as the first energy at which ε₁ rises through zero with an ε₂ under 2, or under 5 if that zero is sharp. The strongest peak of energy loss can lie far higher. Over 8 eV ε₁ often grazes zero, so the plasmon can be many eV wide, and another zero could have counted. Its energy hasn't been tested against measurement."], "caution": "The crystal's structure or ground state is in some doubt; see the notes after the results.", "values": {"unscreened_plasma_energy_of_free_electrons_eV": 2.6, "least_unscreened_plasma_energy_over_polarisations_eV": 1.88, "polarisation_of_plasmon_and_onset": "across c", "lowest_plasmon_eV": 11.49, "interband_onset_eV": null, "reflectance_percent": {"450 nm": 23, "550 nm": 15, "633 nm": 24, "650 nm": 32}, "permittivity_at_633_nm": {"ε1": 0.14, "ε2": 3.3}, "dip_in_reflectance": {"wavelength_nm": 580, "reflectance_percent": 13}, "interband_ε2": {"0.5 eV": 52, "0.75 eV": 36, "1 eV": 16, "1.25 eV": 7.8, "1.5 eV": 9.3, "2 eV": 2.8, "3 eV": 4.0, "5 eV": 8.2}, "colour_CIELAB": {"L*": 48, "a*": 9, "b*": -13, "C*": 15}, "sunlight_absorbed_by_an_opaque_piece_percent": 59, "daylight_through_a_10_nm_film_percent": 74, "width_of_hyperbolic_range_eV": 0.0, "absorption_of_a_small_sphere_in_water_um2_per_um3": {"400 to 700 nm": 12, "700 to 1350 nm": 14}, "mean_interband_ε2_from_800_to_2500_nm": 21}, "structure": {"cell": {"a": 4.128, "c": 21.772}, "sites": [["La", "6c", 0, 0, 0.2531], ["Pt", "3a", 0, 0, 0], ["S", "3b", 0, 0, 0.5]], "relaxed_in": "r²SCAN+rVV10", "starting_structure": "a calculated one from the Alexandria database"}, "ground_state": {"method": "r²SCAN+rVV10", "program": "dft", "energy_above_hull_meV_per_atom": 98, "magnetic_order": "none"}, "notes_on_the_results": {"notes": ["The free electrons' plasma energy is 2.60 eV (2.9 across c and 1.9 along c). The plasmon is given for light polarised across c, where the crystal conducts best. That polarisation's ε₁ first rises through zero at 1.95 eV, but with an ε₂ of 3.3 that is too damped to count as a plasmon. With such a loss a zero counts only if its width is under a fifth of its energy, and this one's width is 0.42 eV. The lowest zero that is sharp, or has little loss, is the plasmon at 11.49 eV.", "Up to 8 eV, the mean ε₂ of the transitions between bands has local peaks of 13 at 4.3 eV and 8.6 at 6.7 eV. For light polarised across c, the ε₂ of the transitions between bands is already over 1 at 0.3 eV, the lowest energy that is looked at, so no onset is given. A clear window, in which it stays under 1 just above the plasmon, is looked for only where the plasmon lies under 5 eV.", "Between 0.5 and 5 eV, a small sphere of it in water absorbs with its most prominent peak at 1.88 eV, where its cross-section for each volume is 34 μm² per μm³ and ε is −1.0 + 4.2i for the polarisation that absorbs most. By 5 eV that cross-section has risen further, to 62. The sphere's plasmon needs ε₁ near −3.5 and a small ε₂.", "From 0.3 eV, the lowest energy that is looked at, to 0.69 eV, ε₁ is negative for one polarisation and positive for another, and that is the widest of several such stretches. But to count as hyperbolic it has to be larger in size than ε₂ in both, and no such range is 0.05 eV wide. Within that stretch it comes nearest at 0.49 eV, where ε is −37 + 66i across c and 24 + 44i along c.", "The remaining notes are on the crystal's structure and ground state.", "Spin–orbit coupling takes the ground state's density of states at the Fermi level from 0.58 to 0.42 per eV per atom. So large a change may come from a sharp peak, and is then unreliable."]}, "run_times": {"this_property": ["r²SCAN+rVV10 single point with independent-particle optics (4 atoms, 578 k-points, 289-point k-mesh for the optics, 83 bands, k·p interpolation between the k-points): 52 s on 4 vCPUs (Intel Xeon)."]}}